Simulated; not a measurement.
{"property": "adsorption energy", "adsorbate": "TiCl4", "adsorbate_name": "titanium tetrachloride", "adsorbate_formula": "Cl4Ti", "surface": "bare monoclinic HfO₂(001)", "series": ["Adsorption of the compounds MCl4 on bare monoclinic HfO₂(001), changing the central atom M", "Adsorption of TiCl4 on bare HfO₂, changing its form and face", "Adsorption of TiCl4 on monoclinic HfO₂(001), changing how the surface is ended"], "definition": "The energy of the slab with one adsorbate, less those of the relaxed clean slab and the free adsorbate, so that a negative one means binding. It has no zero-point, thermal or spin–orbit term.", "method": "Plane-wave PAW DFT, with a dipole correction and Gaussian smearing of 0.01 eV, extrapolated to none. r²SCAN+rVV10 relaxed the slabs at a cutoff of 570 eV with the Γ point. rev-vdW-DF2, RPBE-D3, HSE06-D3 and ωB97M-V are self-consistent single points on those structures, at 510 eV (570 for ωB97M-V). D3 is the dftd3 library's, with zero damping for RPBE and Becke–Johnson damping for HSE06. The free adsorbate is in a box, at Γ. The DFT code's cutoffs are the middle of a smooth edge, and its single points have its search for lower electronic states. The slab's runs have no spin, and that with the adsorbate was tested for a magnetic state.", "slab": "The slab was cut from the bulk crystal, with 4 trilayers, of which the lowest is held. Its back is bare and relaxed. Its cell has 64 O and 32 Hf, and one adsorbate on one side, which is 0.95 per nm².", "search": "The learned potential PET-MAD with D3 and another learned potential proposed poses from 208 starts and 48 further moves. DFT took a few steps in 13 trials, and went on to relax 3. The search was for the whole molecule, and didn't look for its reactions, whose products may lie much lower. Starts were put in contact, so a barrier may lie between the gas and a structure here.", "known_errors": "Against 25 measured energies of small molecules on bare MgO, TiO₂ and ZnO, r²SCAN+rVV10 passed our check. It missed them by 0.12 eV on average (20% of their mean), always binding too strongly, and changes between like cases by 0.08 eV (23%). The other methods' errors in the energies were 9% in rev-vdW-DF2, 17% in RPBE-D3, 24% in HSE06-D3 and 19% in ωB97M-V. None of those adsorbates had Cl or Ti, so this case counts as unchecked. In 76 adsorptions of molecules on silicon and, less often, its oxide and nitride, mostly weak ones, the mean differences from our values corrected to CCSD(T) were 8% (0.05 eV) for r²SCAN+rVV10, 10% for rev-vdW-DF2, 12% for ωB97M-V, 15% for RPBE-D3 and 17% for HSE06-D3. In 70 random cases, two searches that were at least as thorough as this one differed by over 0.05 eV in five (by up to 1.2 eV, or about 50%), and in a sixth only one of them found a minimum with the molecule whole. So a lower structure is missed in a few per cent or more. In 25 cases, 1.3 to 2 times the area moved the energy by 0.02 eV on average (1%), and 0.19 at most. In 27 cases on nine crystalline faces, a slab half as thick again moved it by 0.01 eV on average (1%) and 0.08 at most, but on rutile TiO₂(110) the thickness moved it by up to 0.3 eV (12%).", "notes": ["The energies here count from a higher, metastable form."], "adsorption_energy_eV": {"r²SCAN+rVV10": -3.0, "rev-vdW-DF2": -2.4, "RPBE-D3": -2.03, "HSE06-D3": -3.27, "ωB97M-V": -3.14}, "agreement": "The 5 functionals agree on the sign. They span 1.24 eV, or 41% of r²SCAN+rVV10's value.", "lower_product_from_another_start": {"about": "So in r²SCAN+rVV10 the whole adsorbate is at best metastable. The barrier to this wasn't calculated and may be high, and other products may lie lower.", "binding": "It is split into Cl3Ti (bonded to the surface's Hf and O) and Cl (bonded to the surface's Hf). Within the adsorbate 1 Ti–Cl bond opened. Within the slab 1 Hf–O bond opened and 1 Hf–O bond formed.", "energy_from_the_same_zero_eV": {"r²SCAN+rVV10": -4.24, "rev-vdW-DF2": -3.44, "RPBE-D3": -2.82, "HSE06-D3": -4.56, "ωB97M-V": -4.41}}, "log10_of_the_desorption_rate_per_s": {"about": "Only an estimate, which takes the binding energy for the barrier. Its prefactor of 1e16 per second is assumed, and could be off by two or three powers of ten. Each 0.1 eV of error in the energy is about another, and r²SCAN+rVV10 mostly binds too strongly, so the true rate is probably higher, and may lie outside the range. A reaction may come first.", "150 °C": {"r²SCAN+rVV10": -20, "range_over_the_functionals": [-23, -8]}, "300 °C": {"r²SCAN+rVV10": -10, "range_over_the_functionals": [-13, -2]}}, "in_r²SCAN+rVV10": {"geometry": {"about": "A bond here is a distance within 0.4 Å of the sum of two covalent radii, or 0.3 Å with H.", "binding": "Its Ti is bonded to 1 O of the surface; 1 of its Cl is bonded to 1 Hf of the surface; 1 of its Cl is bonded to 2 Hf of the surface.", "bonds_to_the_surface": {"adsorbate Ti (which had bonds to 4 Cl) to surface O (which had bonds to 2 Hf)": {"ang": [1.75], "bond_index_ICOBI": [1.27]}, "adsorbate Cl (which had bonds to 1 Ti) to surface Hf (which had bonds to 5 O)": {"ang": [2.64, 2.71], "bond_index_ICOBI": [0.41, 0.34]}, "adsorbate Cl (which had bonds to 1 Ti) to surface Hf (which had bonds to 6 O)": {"ang": [2.78], "bond_index_ICOBI": [0.32]}}, "height_of_its_lowest_Cl_over_the_outermost_O_ang": 1.23, "its_most_changed_bonds_free_and_adsorbed_ang": {"Ti–Cl": [[2.172, 2.514], [2.172, 2.379], [2.172, 2.225], [2.172, 2.205]]}, "largest_move_in_the_slab_but_for_H_ang": {"O": 0.42}, "shortest_distance_to_its_periodic_images_ang": 5.36}, "parts_of_the_energy_eV": {"straining_the_slab": 1.88, "straining_the_adsorbate": 2.17, "between_its_periodic_images_without_the_slab": 0.01, "joining_the_two_in_those_shapes": -7.06}, "rVV10's_term_within_the_whole_eV": -0.64, "bader_charges_e": {"net_on_the_adsorbate's_atoms": -0.3, "at_its_closest_bonds_before_and_after": {"adsorbate Ti (which had bonds to 4 Cl)": [2.03, 2.09], "surface O (which had bonds to 2 Hf)": [-1.32, -1.17], "surface Hf (which had bonds to 5 O)": [2.65, 2.64], "adsorbate Cl (which had bonds to 1 Ti)": [-0.51, -0.63]}}, "dipole_of_the_free_adsorbate_debye": 0.0, "shift_of_the_vacuum_level_on_adsorption_eV": 0.2, "vibrations": {"about": "Harmonic and unscaled. The slab is fixed but for atoms bonded to the adsorbate (unless 6.5 or more times as heavy as their partner), so some modes are partly the slab's. The zero-point change is with all of it fixed. The adsorbed list has only modes with over 12% of their kinetic energy on the adsorbate, so it may lack the Ti–O stretching against the surface, in which mostly the slab's lighter atom moves. Modes against the surface are rough, and those under 100 cm⁻¹ aren't listed.", "free_per_cm": [505, 502, 502, 384, 133, 133, 133, 113, 113], "adsorbed_per_cm": [793, 503, 396, 389, 322, 282, 250, 229, 215, 212, 207, 201, 186, 178, 160, 159, 135, 114], "change_of_zero_point_energy_on_adsorption_eV": 0.04}, "other_relaxed_structures": [{"binding": "Its Ti is bonded to 2 O of the surface; 1 of its Cl is bonded to 2 Hf of the surface; 1 of its Cl is bonded to 1 Hf of the surface.", "closest_bonds": ["adsorbate Ti (which had bonds to 4 Cl) to surface O (which had bonds to 2 Hf), 2.03 Å", "adsorbate Cl (which had bonds to 1 Ti) to surface Hf (which had bonds to 5 O), 2.54 Å"], "energy_from_the_same_zero_eV": -2.62}], "structure": {"about": "In Å, from the slab's nearest atom, with z along the outward normal.", "cell_ang": [[10.179, 0.0, 0.0], [0.0, 10.368, 0.0], [0.0, 0.0, 31.0]], "adsorbate": ["Ti 0.00 -0.23 1.73", "Cl 2.48 -0.43 1.36", "Cl -0.05 -2.40 2.19", "Cl -2.37 0.02 1.64", "Cl 0.26 1.56 3.00"], "nearest_atoms_of_the_slab": ["O 0.00 0.00 0.00", "Hf -1.77 1.31 -0.59", "Hf 3.49 1.18 -0.57", "Hf 1.45 -1.72 -0.87", "O 2.36 -3.14 0.21", "O -2.84 2.68 0.29", "O 5.15 0.01 -0.10", "O 2.81 -0.39 -1.76", "O 2.30 2.57 0.25", "O -2.87 -2.83 0.26", "Hf -3.89 -1.43 -0.83", "O -2.34 -0.31 -1.73", "O -0.27 -2.67 -1.30", "Hf -1.55 -3.99 -0.61", "O -0.10 -5.28 0.03"]}}, "orbital_levels_from_the_vacuum_eV": {"about": "A thin slab's edges differ from a thick crystal's, and may be those of either face. An empty level within 1.2 eV of the vacuum is left out.", "r²SCAN+rVV10": {"clean_slab_over_the_whole_zone": {"highest_filled": -7.39, "lowest_empty": -3.16}, "free_adsorbate": {"highest_filled": -8.6, "lowest_empty": -4.53}, "with_the_adsorbate_on_the_mesh": {"highest_filled": -7.51, "lowest_empty": -4.98, "shares_of_those_on_the_adsorbate": [0.01, 0.96]}}, "HSE06": {"clean_slab_over_the_whole_zone": {"highest_filled": -8.09, "lowest_empty": -2.76}, "free_adsorbate": {"highest_filled": -9.23, "lowest_empty": -4.11}, "with_the_adsorbate_on_the_mesh": {"highest_filled": -8.23, "lowest_empty": -4.51, "shares_of_those_on_the_adsorbate": [0.02, 0.96]}}}, "runs_below": "They are those on the slab with its adsorbate, and any that ran out of memory. The references' had like inputs, and are left out with their warnings. The first steps were stopped after six on purpose, which the DFT code can call a failure.", "run_times": ["relaxations with a learned potential, and not DFT (101 atoms): 38 s on one shared H100.", "search for poses with the learned potential PET-MAD-S 1.6.0 and D3 (101 atoms): 672 s on 16 vCPUs (Intel Xeon).", "r²SCAN+rVV10 first steps from several poses in the DFT code, 4 runs (101 atoms): 180 to 577 s each on 8 vCPUs (AMD EPYC, Intel Xeon).", "r²SCAN+rVV10 relaxation (101 atoms): 71 s on 8 vCPUs (AMD EPYC).", "r²SCAN+rVV10 forces at displaced structures, for vibrations, in the DFT code (101 atoms): 1,477 s on 8 vCPUs (AMD EPYC).", "r²SCAN+rVV10 single point, 3 runs (101 atoms): 148 to 253 s each on 8 vCPUs (AMD EPYC, Intel Xeon).", "rev-vdW-DF2 and RPBE single points, 2 runs (101 atoms): 37 to 39 s each on 8 vCPUs (AMD EPYC).", "HSE06 single point, 2 runs (101 atoms): 14 s each on one H200.", "ωB97M-V single point, 2 runs (101 atoms): 24 s each on one H200."]}